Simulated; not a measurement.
{"series": "The ions of Nb(NMe2)ₙ, in the gas", "what_changes": "the number of NMe2 ligands, n", "about": "These values are gathered from the members' own records, and the series may have further members that aren't given here. A pair of members is compared in the methods that have both. The methods disagree on it if two put it in opposite orders, each by more than any stated margin, and it's otherwise too close to tell if one is within that margin. Signs are counted likewise. A percentage is null where the mean size is within the margin. Agreement between methods doesn't show that they're right.", "quantities": [{"quantity": "the vertical ionisation energy, in eV", "methods_and_checks": ["Single points in PySCF, in a triple-zeta basis with diffuse functions (quadruple zeta for CCSD(T)), on ωB97X-D3(BJ) structures, with a shared spin–orbit shift and, unless the value is vertical, zero-point energy. A member may never have been made. The check that follows covers only the members that are marked as within it. On 24 measured vertical ionisation energies of transition metals' compounds (d⁰ and d¹⁰ halides and oxides, metallocenes and two carbonyls), ωB97M-V is off by a mean of 0.22 eV (2.3%), which passes the limit of 5% that was set beforehand, as do its trends."], "members": [{"member": "Nb(NMe2)", "ωB97M-V": 6.13, "PBE0-D3(BJ)": 6.28, "r²SCAN-D4": 6.35, "B2GP-PLYP-D3(BJ)": 6.17, "CCSD(T)": 6.29}, {"member": "Nb(NMe2)2", "ωB97M-V": 6.0, "PBE0-D3(BJ)": 5.96, "r²SCAN-D4": 5.85, "B2GP-PLYP-D3(BJ)": 5.83, "CCSD(T)": 5.92}, {"member": "Nb(NMe2)3", "ωB97M-V": 5.89, "PBE0-D3(BJ)": 5.84, "r²SCAN-D4": 5.73, "B2GP-PLYP-D3(BJ)": 5.68}, {"member": "Nb(NMe2)4", "ωB97M-V": 5.73, "PBE0-D3(BJ)": 5.61, "r²SCAN-D4": 5.43, "B2GP-PLYP-D3(BJ)": 5.39}, {"member": "Nb(NMe2)5", "ωB97M-V": 7.05, "PBE0-D3(BJ)": 6.67, "r²SCAN-D4": 6.4, "B2GP-PLYP-D3(BJ)": 6.91}], "agreement": {"margin": 0.05, "all methods": {"on_each_member's_sign": {"agree": 5, "disagree": 0}, "on_each_pair's_order": {"agree": 9, "disagree": 0, "too_close_to_tell": 1}}, "PBE0-D3(BJ) against ωB97M-V": {"on_each_member's_sign": {"agree": 5, "disagree": 0}, "on_each_pair's_order": {"agree": 10, "disagree": 0}, "mean_difference": -0.088, "mean_absolute_difference_as_percent_of_the_mean_size": 2.4, "mean_absolute_difference_in_changes_between_members_as_percent_of_their_mean_size": 39.6}, "r²SCAN-D4 against ωB97M-V": {"on_each_member's_sign": {"agree": 5, "disagree": 0}, "on_each_pair's_order": {"agree": 9, "disagree": 0, "too_close_to_tell": 1}, "mean_difference": -0.208, "mean_absolute_difference_as_percent_of_the_mean_size": 4.8, "mean_absolute_difference_in_changes_between_members_as_percent_of_their_mean_size": 65.6}, "B2GP-PLYP-D3(BJ) against ωB97M-V": {"on_each_member's_sign": {"agree": 5, "disagree": 0}, "on_each_pair's_order": {"agree": 10, "disagree": 0}, "mean_difference": -0.164, "mean_absolute_difference_as_percent_of_the_mean_size": 2.9, "mean_absolute_difference_in_changes_between_members_as_percent_of_their_mean_size": 28.8}, "CCSD(T) against ωB97M-V": {"on_each_member's_sign": {"agree": 2, "disagree": 0}, "on_each_pair's_order": {"agree": 1, "disagree": 0}, "mean_difference": 0.04, "mean_absolute_difference_as_percent_of_the_mean_size": 2.0, "mean_absolute_difference_in_changes_between_members_as_percent_of_their_mean_size": 184.6}}}, {"quantity": "the adiabatic ionisation energy, in eV", "methods_and_checks": ["Single points in PySCF, in a triple-zeta basis with diffuse functions (quadruple zeta for CCSD(T)), on ωB97X-D3(BJ) structures, with a shared spin–orbit shift and, unless the value is vertical, zero-point energy. A member may never have been made. Each ion has the lowest form that any start reached. Other isomers weren't searched for, and may lie lower. The check that follows covers only the members that are marked as within it. On 23 measured adiabatic ionisation energies of transition metals' compounds (small oxides, carbonyls, Cp compounds and three monofluorides), ωB97M-V is off by a mean of 0.22 eV (2.9%), which passes the limit of 5% that was set beforehand, as do its trends."], "members": [{"member": "Nb(NMe2)", "ωB97M-V": 5.95, "PBE0-D3(BJ)": 6.07, "r²SCAN-D4": 6.11, "B2GP-PLYP-D3(BJ)": 5.94, "CCSD(T)": 6.01}, {"member": "Nb(NMe2)2", "ωB97M-V": 5.64, "PBE0-D3(BJ)": 5.61, "r²SCAN-D4": 5.55, "B2GP-PLYP-D3(BJ)": 5.49, "CCSD(T)": 5.59}, {"member": "Nb(NMe2)3", "ωB97M-V": 5.11, "PBE0-D3(BJ)": 5.06, "r²SCAN-D4": 4.96, "B2GP-PLYP-D3(BJ)": 4.87}, {"member": "Nb(NMe2)4", "ωB97M-V": 4.98, "PBE0-D3(BJ)": 4.85, "r²SCAN-D4": 4.7, "B2GP-PLYP-D3(BJ)": 4.65}, {"member": "Nb(NMe2)5", "ωB97M-V": 6.16, "PBE0-D3(BJ)": 5.96, "r²SCAN-D4": 5.91, "B2GP-PLYP-D3(BJ)": 6.07}], "agreement": {"margin": 0.05, "all methods": {"on_each_member's_sign": {"agree": 5, "disagree": 0}, "on_each_pair's_order": {"agree": 9, "disagree": 1}}, "PBE0-D3(BJ) against ωB97M-V": {"on_each_member's_sign": {"agree": 5, "disagree": 0}, "on_each_pair's_order": {"agree": 9, "disagree": 1}, "mean_difference": -0.058, "mean_absolute_difference_as_percent_of_the_mean_size": 1.9, "mean_absolute_difference_in_changes_between_members_as_percent_of_their_mean_size": 23.1}, "r²SCAN-D4 against ωB97M-V": {"on_each_member's_sign": {"agree": 5, "disagree": 0}, "on_each_pair's_order": {"agree": 9, "disagree": 1}, "mean_difference": -0.122, "mean_absolute_difference_as_percent_of_the_mean_size": 3.3, "mean_absolute_difference_in_changes_between_members_as_percent_of_their_mean_size": 32.5}, "B2GP-PLYP-D3(BJ) against ωB97M-V": {"on_each_member's_sign": {"agree": 5, "disagree": 0}, "on_each_pair's_order": {"agree": 10, "disagree": 0}, "mean_difference": -0.164, "mean_absolute_difference_as_percent_of_the_mean_size": 2.9, "mean_absolute_difference_in_changes_between_members_as_percent_of_their_mean_size": 24.7}, "CCSD(T) against ωB97M-V": {"on_each_member's_sign": {"agree": 2, "disagree": 0}, "on_each_pair's_order": {"agree": 1, "disagree": 0}, "mean_difference": 0.005, "mean_absolute_difference_as_percent_of_the_mean_size": 0.9, "mean_absolute_difference_in_changes_between_members_as_percent_of_their_mean_size": 35.5}}}, {"quantity": "the adiabatic electron affinity, in eV", "methods_and_checks": ["Single points in PySCF, in a triple-zeta basis with diffuse functions (quadruple zeta for CCSD(T)), on ωB97X-D3(BJ) structures, with a shared spin–orbit shift and, unless the value is vertical, zero-point energy. A member may never have been made. Each ion has the lowest form that any start reached. Other isomers weren't searched for, and may lie lower. The check that follows covers only the members that are marked as within it. On 36 measured adiabatic electron affinities of transition metals' compounds (mostly oxides and carbonyls, with only two halides), ωB97M-V is off by a mean of 0.20 eV (9.8%), which passes the limit of 12% that was set beforehand, as do its trends."], "members": [{"member": "Nb(NMe2)", "note": "In the reference determinant of B2GP-PLYP-D3(BJ), Nb(NMe2)⁻ is a mixture of spins (⟨S²⟩ is 4.11, against 3.75 for a pure quartet), which makes B2GP-PLYP-D3(BJ) less sure.", "ωB97M-V": 0.59, "PBE0-D3(BJ)": 0.37, "r²SCAN-D4": 0.34, "B2GP-PLYP-D3(BJ)": 0.47, "CCSD(T)": 0.7}, {"member": "Nb(NMe2)2", "note": "In the reference determinant of CCSD(T), Nb(NMe2)2⁻ is a mixture of spins (⟨S²⟩ is 2.31, against 2.00 for a pure triplet), which makes CCSD(T) and B2GP-PLYP-D3(BJ) less sure.", "ωB97M-V": 0.36, "PBE0-D3(BJ)": 0.15, "r²SCAN-D4": 0.13, "B2GP-PLYP-D3(BJ)": 0.14, "CCSD(T)": 0.38}, {"member": "Nb(NMe2)3", "note": "The doublet of Nb(NMe2)3⁻ lies too close to its quartet to be sure of its spin.", "ωB97M-V": 0.22, "PBE0-D3(BJ)": 0.27, "r²SCAN-D4": 0.23, "B2GP-PLYP-D3(BJ)": 0.13}, {"member": "Nb(NMe2)4", "note": "In ωB97M-V the anion lies above the neutral and a free electron, so it's at best metastable. The triplet of Nb(NMe2)4⁻ lies too close to its singlet to be sure of its spin.", "ωB97M-V": -0.25, "PBE0-D3(BJ)": -0.31, "r²SCAN-D4": -0.22, "B2GP-PLYP-D3(BJ)": -0.37}, {"member": "Nb(NMe2)5", "ωB97M-V": 0.55, "PBE0-D3(BJ)": 0.35, "r²SCAN-D4": 0.25, "B2GP-PLYP-D3(BJ)": 0.15}], "agreement": {"margin": 0.05, "all methods": {"on_each_member's_sign": {"agree": 5, "disagree": 0}, "on_each_pair's_order": {"agree": 6, "disagree": 1, "too_close_to_tell": 3}}, "PBE0-D3(BJ) against ωB97M-V": {"on_each_member's_sign": {"agree": 5, "disagree": 0}, "on_each_pair's_order": {"agree": 8, "disagree": 1, "too_close_to_tell": 1}, "mean_difference": -0.128, "mean_absolute_difference_as_percent_of_the_mean_size": 37.6, "mean_absolute_difference_in_changes_between_members_as_percent_of_their_mean_size": 34.3}, "r²SCAN-D4 against ωB97M-V": {"on_each_member's_sign": {"agree": 5, "disagree": 0}, "on_each_pair's_order": {"agree": 7, "disagree": 1, "too_close_to_tell": 2}, "mean_difference": -0.148, "mean_absolute_difference_as_percent_of_the_mean_size": 41.6, "mean_absolute_difference_in_changes_between_members_as_percent_of_their_mean_size": 45.8}, "B2GP-PLYP-D3(BJ) against ωB97M-V": {"on_each_member's_sign": {"agree": 5, "disagree": 0}, "on_each_pair's_order": {"agree": 6, "disagree": 0, "too_close_to_tell": 4}, "mean_difference": -0.19, "mean_absolute_difference_as_percent_of_the_mean_size": 48.2, "mean_absolute_difference_in_changes_between_members_as_percent_of_their_mean_size": 35.8}, "CCSD(T) against ωB97M-V": {"on_each_member's_sign": {"agree": 2, "disagree": 0}, "on_each_pair's_order": {"agree": 1, "disagree": 0}, "mean_difference": 0.065, "mean_absolute_difference_as_percent_of_the_mean_size": 13.7, "mean_absolute_difference_in_changes_between_members_as_percent_of_their_mean_size": 39.1}}}, {"quantity": "the peak of the total cross section for ionisation by electrons, in Å²", "methods_and_checks": ["The binary-encounter-Bethe (BEB) model, on PySCF's Hartree–Fock orbitals with its threshold moved to DFT's ionisation energy, or on G₀W₀'s levels from ωB97X-D3(BJ). Both have core potentials beyond Ne. On 1 measured peak cross section of a transition metal's compound, BEB on Hartree–Fock's levels is off by 0.30 Å² (2.0%), but that is too few to judge."], "members": [{"member": "Nb(NMe2)", "BEB on Hartree–Fock's levels": 14.3, "BEB on G₀W₀'s levels": 16.8}, {"member": "Nb(NMe2)2", "BEB on Hartree–Fock's levels": 21.5, "BEB on G₀W₀'s levels": 25.1}, {"member": "Nb(NMe2)3", "BEB on Hartree–Fock's levels": 28.9, "BEB on G₀W₀'s levels": 33.8}, {"member": "Nb(NMe2)4", "BEB on Hartree–Fock's levels": 36.1, "BEB on G₀W₀'s levels": 42.5}, {"member": "Nb(NMe2)5", "BEB on Hartree–Fock's levels": 44.2, "BEB on G₀W₀'s levels": 51.7}], "agreement": {"BEB on G₀W₀'s levels against BEB on Hartree–Fock's levels": {"on_each_member's_sign": {"agree": 5, "disagree": 0}, "on_each_pair's_order": {"agree": 10, "disagree": 0}, "mean_difference": 4.98, "mean_absolute_difference_as_percent_of_the_mean_size": 17.2, "mean_absolute_difference_in_changes_between_members_as_percent_of_their_mean_size": 17.2}}}, {"quantity": "the mean static electronic polarisability, in Å³", "methods_and_checks": ["ωB97M-V without its VV10 term, in PySCF, with all electrons in x2c-TZVPPall and diffuse functions. The polarisability is the electronic part alone, from the dipole in small static fields. The check that follows covers only the members that are marked as within it. On 16 measured polarisabilities (of hydrides, halides, three metallocenes and OsO4), ωB97M-V is off by a mean of 0.31 Å³ (3.6%), which passes the limit of 6% that was set beforehand, as do its trends."], "members": [{"member": "Nb(NMe2)", "ωB97M-V": 19.4}, {"member": "Nb(NMe2)2", "ωB97M-V": 20.1}, {"member": "Nb(NMe2)3", "ωB97M-V": 24.1}, {"member": "Nb(NMe2)4", "ωB97M-V": 28.2}, {"member": "Nb(NMe2)5", "ωB97M-V": 34.3}]}]}